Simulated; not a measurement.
{"formula": "SCl2", "space_group": "P2_12_12_1", "property": "electric field gradients and quadrupole couplings", "method": {"name": "r²SCAN+rVV10", "program": "dft", "known_error": "In our tests on 74 crystals, 83 quadrupole couplings of various elements lay typically 10% from the measured ones, and within 25% four times in five, though small ones can be far off."}, "notes": ["The gradients are for atoms at rest. Vzz is the tensor's principal value of largest size. A coupling is the size of eQVzz/h, for the isotope's tabulated quadrupole moment Q (Stone, IAEA, INDC(NDS)-0833, 2021). A site's number counts its element's sites in the structure's order.", "The remaining notes are on the crystal's structure and ground state.", "In a crystal of molecules, the gap in r²SCAN+rVV10 was typically 35 to 45% narrower than by G₀W₀ in our tests."], "caution": "The crystal's structure or ground state is in some doubt; see the notes after the results.", "values": {"sites": {"S1": {"Vzz_1e21_V_per_m2": -42.0, "asymmetry": 0.32, "isotope": "33S", "quadrupole_coupling_size_MHz": 70.5, "highest_NQR_line_MHz": 35.9}, "S2": {"Vzz_1e21_V_per_m2": -43.2, "asymmetry": 0.3, "isotope": "33S", "quadrupole_coupling_size_MHz": 72.4, "highest_NQR_line_MHz": 36.7}, "Cl1": {"Vzz_1e21_V_per_m2": 38.8, "asymmetry": 0.18, "Vzz_axis": "towards a neighbouring S", "isotope": "35Cl", "quadrupole_coupling_size_MHz": 76.6, "highest_NQR_line_MHz": 38.5}, "Cl2": {"Vzz_1e21_V_per_m2": 37.2, "asymmetry": 0.16, "Vzz_axis": "towards a neighbouring S", "isotope": "35Cl", "quadrupole_coupling_size_MHz": 73.5, "highest_NQR_line_MHz": 36.9}, "Cl3": {"Vzz_1e21_V_per_m2": 38.5, "asymmetry": 0.08, "Vzz_axis": "towards a neighbouring S", "isotope": "35Cl", "quadrupole_coupling_size_MHz": 76.1, "highest_NQR_line_MHz": 38.1}, "Cl4": {"Vzz_1e21_V_per_m2": 39.9, "asymmetry": 0.19, "Vzz_axis": "towards a neighbouring S", "isotope": "35Cl", "quadrupole_coupling_size_MHz": 78.8, "highest_NQR_line_MHz": 39.7}}}, "structure": {"cell": {"a": 3.935, "b": 9.08, "c": 16.913}, "sites": [["S", "4a", 0.1292, 0.2088, 0.3552], ["S", "4a", 0.2342, 0.3031, 0.8096], ["Cl", "4a", 0.0227, 0.52, 0.0917], ["Cl", "4a", 0.0288, 0.2974, 0.921], ["Cl", "4a", 0.0585, 0.4982, 0.7669], ["Cl", "4a", 0.0684, 0.8646, 0.0734]], "relaxed_in": "r²SCAN+rVV10", "starting_structure": "a calculated one from the Materials Project"}, "ground_state": {"method": "r²SCAN+rVV10", "program": "dft", "energy_above_hull_meV_per_atom": 61, "magnetic_order": "none"}, "notes_on_the_results": {"notes": ["By Löwdin's projections, Cl1's p orbital along the axis of Vzz holds 1.26 electrons, and the two across it 1.94 each on average; Cl3's p orbital along the axis of Vzz holds 1.26 electrons, and the two across it 1.93 each on average; Cl4's p orbital along the axis of Vzz holds 1.24 electrons, and the two across it 1.94 each on average. These counts move charge from anions to cations, so they compare only between sites with like neighbours, and to about 0.03 electron. In our tests such counts followed large changes of a gradient, but not always those of about 10%.", "The remaining notes are on the crystal's structure and ground state.", "The crystal's relaxation moved far from the starting structure."]}, "run_times": {"this_property": ["r²SCAN+rVV10 single point with electric field gradients (24 atoms, 72 k-points): 14 s on 16 vCPUs (AMD EPYC).", "r²SCAN+rVV10 single point (24 atoms, 72 k-points): 34 s on 16 vCPUs (AMD EPYC).", "Together these used 13 vCPU-minutes."]}}